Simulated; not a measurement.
{"formula": "CaBi2Ta2O9", "space_group": "Cmc2_1", "property": "piezoelectric response", "method": {"name": "r²SCAN, from the Berry phases and stresses of strained cells, the Born charges and the vibrations at Γ, at 0 K", "program": "dft", "known_error": "In our tests of r²SCAN on three crystals like wurtzite, d₃₃ was 2 to 20% from the measured one, and a soft crystal's coefficients, or those whose electrons' and atoms' parts largely cancel, can be much further off."}, "notes": ["The coefficients are the independent ones of one domain, in Voigt's notation, with x along a and y in the plane of a and b. e is for a held strain, and d for a free crystal. Both change sign in the inverted crystal.", "The values leave out spin–orbit coupling.", "The remaining notes are on the crystal's structure and ground state.", "With spin–orbit coupling a gap in r²SCAN is usually too narrow, so it needn't be nearer the real one than the gap without."], "caution": "The crystal's structure or ground state is in some doubt; see the notes after the results.", "structure": {"cell": {"a": 25.101, "b": 5.435, "c": 5.491}, "sites": [["Ca", "4a", 0, 0.2447, 0], ["Bi", "8b", 0.1989, 0.2213, 0.0418], ["Ta", "8b", 0.0815, 0.2525, 0.4659], ["O", "4a", 0, 0.3274, 0.4297], ["O", "8b", 0.0615, 0.0371, 0.7342], ["O", "8b", 0.0858, 0.4483, 0.1515], ["O", "8b", 0.1543, 0.1722, 0.4522], ["O", "8b", 0.251, 0.484, 0.2635]], "relaxed_in": "r²SCAN", "starting_structure": "a measured one from the Crystallography Open Database"}, "values": {"largest_longitudinal_e_C_per_m2": 4.86, "largest_longitudinal_d_pC_per_N": 25.6, "largest_shear_d_pC_per_N": 48.0, "size_of_hydrostatic_d_pC_per_N": 30.3, "largest_longitudinal_g_mV_m_per_N": 40.7, "largest_thickness_coupling_k2_percent": 19.4, "largest_shear_thickness_coupling_k2_percent": 26.2, "largest_clamped_film_e31f_C_per_m2": 2.32, "largest_harvesting_figure_GPa": 9.3, "e_C_per_m2": {"e15": -0.87, "e24": 3.76, "e31": 1.54, "e32": 2.41, "e33": 3.8}, "d_pC_per_N": {"d15": -16.5, "d24": 48.0, "d31": 5.7, "d32": 6.5, "d33": 18.0}, "elastic_constants_GPa": {"C11": 138, "C12": 48.8, "C13": 23.7, "C22": 210, "C23": 42.0, "C33": 188, "C44": 78.4, "C55": 52.4, "C66": 74.7}}, "ground_state": {"method": "r²SCAN", "program": "dft", "energy_above_hull_meV_per_atom": 0, "magnetic_order": "none"}, "notes_on_the_results": {"notes": ["The longitudinal e is largest in size along (x, y, z) = (0.00, 0.68, 0.73), at +4.86 C/m². Of that, −0.05 comes from the electrons with the atoms held, and +4.91 from the atoms' shifts.", "A plate's most nearly longitudinal thickness vibration has a coupling k² of up to 19.4%, with the plate's normal along (x, y, z) = (0.00, 0.65, 0.76). Along it, the static permittivity with the cell held is 55.9, and the stiffness against stretching is 197 GPa. A shear thickness vibration's k² is up to 26.2%, with the normal along b. Its motion is along (x, y, z) = (0.00, 0.00, 1.00), with an e of 3.76 C/m² in size and a stiffness at zero field of 78.4 GPa. The static permittivity along that normal is 57.4.", "In a film that its substrate holds in the plane, the transverse coefficient e₃₁,f, which is the charge on its faces for a stretch in the plane, is up to 2.32 C/m² in size, with the film's normal along (x, y, z) = (0.85, 0.34, 0.41). With that normal, e₃₁,f is +2.32 C/m² for a stretch along (x, y, z) = (−0.53, 0.45, 0.72), against −0.21 for one across that. Of the +2.32, +0.02 comes from the electrons with the atoms held, and +2.30 from the atoms' shifts. The harvesting figure e₃₁,f²/ε is up to 9.3 GPa, with the normal along (x, y, z) = (0.84, 0.33, 0.43), where the film's relative permittivity is 65.5.", "In size, the largest longitudinal d is 25.6 pC/N, along (x, y, z) = (0.00, 0.71, 0.71). The largest voltage coefficient g of a plate with electrodes on its faces, which is d over the free crystal's permittivity, both along its normal, is 40.7 mV m/N, along (x, y, z) = (0.00, 0.66, 0.75). The largest shear coefficient of any cut is 48.0 pC/N in size, with the field along b, and the shear in a plane that contains the field. The hydrostatic coefficient, which is the polarisation that an equal pressure on all sides gives, is 30.3 pC/N in size. The least principal strain coefficient for a field along the polar axis is too unsure to count as a result, since a small error in the forces would change it by more than a quarter. The smaller entries of d are as uncertain, though the largest is firm.", "Those oversensitive figures came out as follows: the least principal strain coefficient 5.7 pC/N.", "The remaining notes are on the crystal's structure and ground state.", "Learned potentials relaxed some other structures of this formula and put them higher, and DFT didn't calculate them, so one may still be lower.", "Without spin–orbit coupling, a wide gap in r²SCAN of an oxide of Bi is typically within about 10% of the measured edge of absorption."]}, "run_times": {"this_property": ["r²SCAN DFPT Γ-point phonons, permittivity and Born charges with their ground state (28 atoms, 36 k-points, further k-points of its own for the field's response): 5.5 min on 4 vCPUs (Intel Xeon 6975P-C).", "r²SCAN DFPT Γ-point phonons with their ground state (28 atoms, 100 k-points): 2.7 min on 16 vCPUs (AMD EPYC).", "r²SCAN single point with Berry-phase polarisation, 7 runs (28 atoms, 5×5×5 k-mesh): 1.8 to 6.6 min each on 4 vCPUs, summing to 24 min.", "Together these used 2.7 vCPU-hours."]}}